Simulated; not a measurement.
{"formula": "Ag3HfF8", "space_group": "Pm-3m", "property": "relaxed structure and formation energy", "method": {"name": "r²SCAN", "program": "dft", "known_error": "On oxides and halides in our tests, it missed measured formation enthalpies by 0.07 eV per atom and volumes by 1% on average. Its competing phases and elements may have used one too. Put on one zero, their energies agreed within 0.13 meV per atom in nine of ten, but about one magnetic run in fifty ended in another state."}, "notes": ["A learned potential took the relaxation's first steps, and DFT finished it. No distortion of lower symmetry was looked for, except any that an order of spins or orbitals brings, so the crystal may be unstable against one.", "The values with spin–orbit coupling rest on a further run, with no atom moved and the spins started along c. All the others leave it out.", "The hull is built from a list of measured and predicted phases of these elements, in the same method. Most of those were relaxed by a learned potential and then loosely by DFT, which in a few left the potential's cell as it was.", "In our tests the cohesive energies of 22 transition metals missed by 0.4 eV per atom on average, and a compound carries its elements' errors in proportion.", "The states at the Fermi level are averaged over about 0.1 eV.", "The formation energy is relative to fcc Ag, hcp Hf and F₂ molecules.", "Our list of phases has no other structure of this formula, so none was compared.", "Without a U, r²SCAN can turn an insulating oxide or halide with moments into a metal.", "r²SCAN can give a metal moments that are too large, or that the real one lacks, and can choose the wrong order."], "caution": "Some of these results are doubtful; see the notes after them.", "structure": {"cell": {"a": 5.439}, "sites": [["Ag", "3c", 0, 0.5, 0.5], ["Hf", "1a", 0, 0, 0], ["F", "8g", 0.2258, 0.2258, 0.2258]], "relaxed_in": "r²SCAN", "before_relaxation": {"source": "a calculated one from the Alexandria database", "space_group": "Pm-3m", "cell": {"a": 5.525}, "sites": [["Ag", "3c", 0, 0.5, 0.5], ["Hf", "1a", 0, 0, 0], ["F", "8g", 0.2237, 0.2237, 0.2237]]}}, "values": {"formation_energy_eV_per_atom": -2.379, "energy_above_hull_meV_per_atom": 63, "cohesive_energy_eV_per_atom": 4.21, "band_gap_eV": 0.0, "states_at_fermi_level_per_eV_per_atom": 0.7, "unenhanced_sommerfeld_coefficient_mJ_per_K2_per_mol_of_atoms": 1.64, "density_g_per_cm3": 6.75, "volume_Å3_per_atom": 13.41, "magnetic_order": "ferromagnetic", "kind_of_order_is_decided_in_this_method": true, "net_moment_μB_per_formula_unit": 1.0, "formation_energy_with_spin_orbit_eV_per_atom": -2.379, "band_gap_with_spin_orbit_eV": 0.0, "states_at_fermi_level_with_spin_orbit_per_eV_per_atom": 0.8, "dimensions_of_bonding": 3, "is_polar": false, "nearest_neighbours_Å": {"Hf–F": 2.13, "Ag–F": 2.44}, "neighbours": {"Ag": "8 F at 2.44 Å [AgF₈ cube]", "Hf": "8 F at 2.13 Å [HfF₈ cube]", "F": "1 Hf at 2.13 Å and 3 Ag at 2.44 Å"}, "shortest_distances_of_other_pairs_Å": {"Ag–Ag": 3.85, "Ag–Hf": 3.85}, "lowest_mixture_of_other_formulas": [{"formula": "Ag2HfF6", "space_group": "C2/c", "share_of_atoms": 0.75, "formation_energy_eV_per_atom": -2.814, "structure_is_by_analogy": true}, {"formula": "AgF2", "space_group": "Pbca", "share_of_atoms": 0.25, "formation_energy_eV_per_atom": -1.328, "structure_is_from": "the Materials Project"}], "energy_above_that_mixture_meV_per_atom": 63}, "notes_on_the_results": {"notes": ["Through its 8 F, Ag shares edges with 8 Ag and 4 Hf. Through its 8 F, Hf shares edges with 12 Ag.", "The Ag ions lie on a symmetry axis and, by a rough count from the net moment, may have their d level partly filled. Uniform strains that split it led to no clearly lower state, but no run started from a Jahn–Teller distortion that alternates from ion to ion. So r²SCAN could have missed a gap that needs such a distortion, or an order of the orbitals or charges.", "Its Fermi level lies about 0.1 eV below a gap of about 3.1 eV, with 1 hole between them for every 12 atoms."]}, "run_times": {"relaxation_and_ground_state": ["The learned potential PET-MAD, first guess at the structure, which DFT may not use (12 atoms): 12 s on 4 vCPUs (AMD EPYC).", "r²SCAN single point, 15 runs (12 atoms): from 8 s (256 k-points, light settings) to 22 s (256 k-points, spin-polarised, light settings) on 4 vCPUs (AMD EPYC), summing to 2.9 min.", "r²SCAN single point, 4 runs (spin-polarised): from 9 s to 21 s (both of those: 24 atoms, 128 k-points, light settings) on 16 vCPUs (AMD EPYC), summing to 64 s.", "r²SCAN relaxation, 2 runs (12 atoms, spin-polarised, 5 steps): 12 s (256 k-points) and 32 s (9×9×9 k-mesh) on 16 vCPUs (AMD EPYC).", "r²SCAN single point with band energies, 2 runs (12 atoms, 9×9×9 k-mesh, spin-polarised): 9 s (bands at 11 k-points) and 11 s (bands at 68 k-points) on 16 vCPUs (AMD EPYC).", "r²SCAN single point with density of states (12 atoms, 108 k-points, 864-point k-mesh for the density of states, spin-polarised): 14 s on 4 vCPUs (AMD EPYC).", "r²SCAN+SOC single point with density of states (12 atoms, 108 k-points, 864-point k-mesh for the density of states): 90 s on 16 vCPUs (AMD EPYC).", "Together these used 71 vCPU-minutes."]}}